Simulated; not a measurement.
{"formula": "Tl3NiMn2Cl9", "space_group": "P-3m1", "property": "Bader charges", "method": {"name": "r²SCAN+U (U = 2.4 eV on Ni and 1.7 eV on Mn), with Bader's analysis of the density", "program": "our DFT code", "known_error": "In our tests on over 100 crystals, our DFT code's and VASP's mean charges of an element differed by 0.01 e in the median, and by about 0.3 e at most, in perchlorates, where our DFT code's match a calculation with all the electrons."}, "notes": ["A Bader charge is not an oxidation state: in a salt it's usually smaller, and in an alloy it also counts how the atoms share the space.", "Our own script averages the atoms' charges, and gives any maximum of the density on a bond between two like atoms of a non-metal or metalloid to those atoms.", "The values leave out spin–orbit coupling.", "The remaining notes are on the crystal's structure and ground state.", "In our tests on five chlorides and bromides, the gap in r²SCAN with a U was up to 1.5 eV too narrow.", "r²SCAN+U can choose the wrong magnetic order, or give one to a crystal that really has none."], "values": {"mean_charges_e": {"Tl": 0.81, "Ni": 1.19, "Mn": 1.48, "Cl": -0.73}, "mean_basin_volumes_Å3": {"Tl": 30.5, "Ni": 10.2, "Mn": 10.9, "Cl": 27.0}}, "structure": {"cell": {"a": 7.014, "c": 8.596}, "sites": [["Tl", "1a", 0, 0, 0], ["Tl", "2d", "1/3", "2/3", 0.3371], ["Ni", "1b", 0, 0, 0.5], ["Mn", "2d", "1/3", "2/3", 0.8285], ["Cl", "3e", 0.5, 0, 0], ["Cl", "6i", 0.163, 0.837, 0.6619]], "relaxed_in": "r²SCAN+U (U = 2.4 eV on Ni and 1.7 eV on Mn)", "starting_structure": "a calculated one from the Alexandria database"}, "ground_state": {"method": "r²SCAN+U", "program": "our DFT code", "energy_above_hull_meV_per_atom": 20, "magnetic_order": "antiferromagnetic"}, "run_times": {"this_property": ["Our DFT code, r²SCAN+U single point with Bader charges (30 atoms, 81 k-points, spin-polarised): 45 s on 16 vCPUs (Intel Xeon)."]}}